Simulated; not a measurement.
{"series": "Ions by the loss of Me from GaMe2L (L neutral), in the gas", "what_changes": "the ligand L", "about": "These values are gathered from the members' own records, and the series may have further members that aren't given here. A pair of members is compared in the methods that have both. The methods disagree on it if two put it in opposite orders, each by more than any stated margin, and it's otherwise too close to tell if one is within that margin. Signs are counted likewise. A percentage is null where the mean size is within the margin. Agreement between methods doesn't show that they're right.", "quantities": [{"quantity": "the threshold at 0 K of dissociative attachment, with the electron on what is lost, in eV"}, {"quantity": "the threshold at 0 K of dissociative ionisation, in eV", "methods_and_checks": ["A threshold is the least energy that an electron has to bring for the parts at rest, with no barrier or resonance calculated, and a negative one means that the step gives out energy. Single points in PySCF, in a triple-zeta basis with diffuse functions (quadruple zeta for CCSD(T)), on ωB97X-D3(BJ) structures, with a shared spin–orbit shift and, unless the value is vertical, zero-point energy. A member may never have been made. Each ion has the lowest form that any start reached. Other isomers weren't searched for, and may lie lower. The check that follows covers only the members that are marked as within it. On 16 measured thresholds of dissociative ionisation (of halomethanes, three hydrides and three carbonyls), ωB97M-V is off by a mean of 0.25 eV (2.1%), which passes the limit of 3% that was set beforehand, as do its trends."], "members": [{"member": "e⁻ + GaMe2(PH3) → GaMe(PH3)⁺ + CH3 + 2 e⁻ (L = PH3, phosphine)", "ωB97M-V": 8.49, "PBE0-D3(BJ)": 8.46, "r²SCAN-D4": 8.43, "B2GP-PLYP-D3(BJ)": 8.41, "CCSD(T)": 8.58}, {"member": "e⁻ + GaMe2(AsH3) → GaMe(AsH3)⁺ + CH3 + 2 e⁻ (L = AsH3, arsine)", "ωB97M-V": 8.54, "PBE0-D3(BJ)": 8.49, "r²SCAN-D4": 8.46, "B2GP-PLYP-D3(BJ)": 8.46, "CCSD(T)": 8.61}, {"member": "e⁻ + GaMe2(NH3) → GaMe(NH3)⁺ + CH3 + 2 e⁻ (L = NH3, ammine)", "ωB97M-V": 8.28, "PBE0-D3(BJ)": 8.22, "r²SCAN-D4": 8.17, "B2GP-PLYP-D3(BJ)": 8.21, "CCSD(T)": 8.37}, {"member": "e⁻ + GaMe2(NMe3) → GaMe(NMe3)⁺ + CH3 + 2 e⁻ (L = NMe3, trimethylamine)", "ωB97M-V": 8.04, "PBE0-D3(BJ)": 7.96, "r²SCAN-D4": 7.91, "B2GP-PLYP-D3(BJ)": 7.94, "CCSD(T)": 8.11}, {"member": "e⁻ + GaMe2(OH2) → GaMe(OH2)⁺ + CH3 + 2 e⁻ (L = OH2, aqua)", "ωB97M-V": 8.44, "PBE0-D3(BJ)": 8.4, "r²SCAN-D4": 8.34, "B2GP-PLYP-D3(BJ)": 8.38, "CCSD(T)": 8.51}], "agreement": {"margin": 0.05, "all methods": {"on_each_member's_sign": {"agree": 5, "disagree": 0}, "on_each_pair's_order": {"agree": 8, "disagree": 0, "too_close_to_tell": 2}}, "PBE0-D3(BJ) against ωB97M-V": {"on_each_member's_sign": {"agree": 5, "disagree": 0}, "on_each_pair's_order": {"agree": 8, "disagree": 0, "too_close_to_tell": 2}, "mean_difference": -0.052, "mean_absolute_difference_as_percent_of_the_mean_size": 0.6, "mean_absolute_difference_in_changes_between_members_as_percent_of_their_mean_size": 9.9}, "r²SCAN-D4 against ωB97M-V": {"on_each_member's_sign": {"agree": 5, "disagree": 0}, "on_each_pair's_order": {"agree": 8, "disagree": 0, "too_close_to_tell": 2}, "mean_difference": -0.096, "mean_absolute_difference_as_percent_of_the_mean_size": 1.1, "mean_absolute_difference_in_changes_between_members_as_percent_of_their_mean_size": 14.0}, "B2GP-PLYP-D3(BJ) against ωB97M-V": {"on_each_member's_sign": {"agree": 5, "disagree": 0}, "on_each_pair's_order": {"agree": 8, "disagree": 0, "too_close_to_tell": 2}, "mean_difference": -0.078, "mean_absolute_difference_as_percent_of_the_mean_size": 0.9, "mean_absolute_difference_in_changes_between_members_as_percent_of_their_mean_size": 7.4}, "CCSD(T) against ωB97M-V": {"on_each_member's_sign": {"agree": 5, "disagree": 0}, "on_each_pair's_order": {"agree": 8, "disagree": 0, "too_close_to_tell": 2}, "mean_difference": 0.078, "mean_absolute_difference_as_percent_of_the_mean_size": 0.9, "mean_absolute_difference_in_changes_between_members_as_percent_of_their_mean_size": 5.0}}}, {"quantity": "the threshold at 0 K of dissociative attachment, with the electron on what remains, in eV"}]}